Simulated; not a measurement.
{"formula": "K2ZnSn2Se6", "space_group": "P4/ncc", "property": "relaxed structure and ground state", "method": {"name": "LDA", "program": "dft", "in_general": "The crystal is relaxed with density functional theory in a plane-wave PAW code, using LDA, the local density approximation, with spin. DFT starts from a learned potential's guess (PET-MAD or PET-OMat) where that lies near the starting structure, and from the starting structure too where the guess goes far. A few collinear magnetic orders are tried wherever a moment survives, and the relaxation keeps the starting symmetry unless such an order lowers it. All this is at 0 K, for perfectly ordered crystals, without zero-point energy, spin–orbit coupling, a Hubbard U or long-range dispersion forces.", "caveats": ["Its PAW files were made for PBE, and in tests two programs' LDA formation energies typically differed by 0.01 eV per atom, and by 0.02 in oxides."]}, "values": {"volume_Å3_per_atom": 27.53, "density_g_per_cm3": 4.69, "formation_energy_eV_per_atom": -0.691, "band_gap_eV": 1.35, "least_direct_gap_eV": 1.43, "magnetic_order": "none"}, "structure": {"origin_choice": 2, "cell": {"a": 7.939, "c": 19.223}, "sites": [["K", "4c", 0.25, 0.25, 0.0237], ["K", "4c", 0.25, 0.25, 0.3246], ["Zn", "4b", 0.75, 0.25, 0], ["Sn", "8e", 0.75, 0.25, 0.1608], ["Se", "8f", 0.0793, 0.9207, 0.25], ["Se", "16g", 0.0644, 0.5891, 0.0793]], "relaxed_in": "LDA", "starting_structure": "a measured one from the Crystallography Open Database", "before_relaxation": {"space_group": "P4/ncc", "origin_choice": 2, "cell": {"a": 8.151, "c": 19.57}, "sites": [["K", "4c", 0.25, 0.25, 0.0252], ["K", "4c", 0.25, 0.25, 0.3234], ["Zn", "4b", 0.75, 0.25, 0], ["Sn", "8e", 0.75, 0.25, 0.1617], ["Se", "8f", 0.0853, 0.9147, 0.25], ["Se", "16g", 0.0711, 0.5924, 0.0815]]}}, "measured": ["Measured at an unlisted temperature: a = 8.151 Å and c = 19.570 Å (Zhou et al., Dalton Transactions, 2016; COD 7038846). The relaxed volume is 6.8% smaller. In the measured cell, the relaxed fractional coordinates put every atom within 0.08 Å of its measured place."], "notes_on_the_results": {"notes": ["Relaxed K₂ZnSn₂Se₆: space group P4/ncc, 44 atoms in the primitive cell, 27.53 Å³ per atom, 4.69 g/cm³", "Neighbours: K1 has 8 Se (4 at 3.25 and 4 at 3.43 Å). K2 has 8 Se (4 at 3.28 and 4 at 3.36 Å). Zn has 4 Se at 2.48 Å [ZnSe₄ tetrahedron, angles 104 to 112°]. Sn has 4 Se (2 at 2.50 and 2 at 2.57 Å) [SnSe₄ tetrahedron, angles 96 to 117°]. Se1 has 2 Sn at 2.57 Å (84° apart) and 2 K at 3.28 Å. Se2 has 1 Zn at 2.48 Å, 1 Sn at 2.50 Å (Zn–Se–Sn 77°) and 3 K (1 at 3.25, 1 at 3.36 and 1 at 3.43 Å). The shortest Zn–Sn distance is 3.09 Å, Sn–Sn 3.43 Å, K–K 3.83 Å, K–Sn 3.98 Å and K–Zn 4.00 Å.", "Formation energy: −0.691 eV per atom, from bcc K (space group Im-3m), hcp Zn (space group P6_3/mmc), white Sn (space group I4_1/amd; LDA puts this form 18 meV per atom lower than grey Sn) and trigonal Se (space group P3_121).", "Magnetism: no moments survive from a start with parallel spins.", "Band gap (LDA): 1.35 eV, indirect, from a point near k = (0.25, 0.25, 0) to Γ. At their nearest, the two edges' k-points lie 0.28 Å⁻¹ apart. The least direct gap is 1.43 eV, at Γ. Here k is in the reciprocal axes of the conventional cell."]}, "run_times": {"this_calculation": ["The learned potential PET-MAD, first guess at the structure, which DFT may not use (44 atoms): 12 s on 4 vCPUs (Intel Xeon).", "LDA single point, 2 runs (44 atoms): 37 s (32 k-points) and 66 s (8 k-points, spin-polarised) on 4 vCPUs (AMD EPYC).", "LDA relaxation (44 atoms, 8 k-points, 6 steps): 29 s on 16 vCPUs (Intel Xeon).", "LDA single point with band energies, 2 runs (44 atoms, 8 k-points): 28 s (bands at 13 k-points) and 54 s (bands at 15 k-points) on 16 vCPUs (Intel Xeon).", "Together these used 37 vCPU-minutes."]}}